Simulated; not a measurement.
{"title": "The residual resistivity of TaN (WC type) with Cl on sites of N, 5.9 for each 100 of all its sites, which is 12% of its N sites: a null result", "composition, at.%": {"Ta": 50.0, "N": 44.1, "Cl": 5.9}, "the perfect crystal": "TaN (WC type), P-6m2 (187)", "series": ["The residual resistivity of TaN (WC type) with Cl on sites of N", "The residual resistivity of TaN (WC type) with defects, about 6 for each 100 of all the crystal's sites", "The residual resistivity of nitrides with Cl on sites of N, about 6 for each 100 of all the crystal's sites"], "method": "The Kubo–Greenwood formula, summed by our own script on the levels and velocities of plane-wave PAW DFT in VASP 6.6.1, in r²SCAN, PBEsol and LDA, all on structures that PBEsol relaxed at 520 eV on 2×2×2 k-points. Each method has one self-consistent run on each cell, on 8 other inequivalent k-points, at 400 eV, with a Gaussian smearing of 0.1 eV and the PBE PAW datasets N, Cl and Ta. The runs have no spin, and no moments were tried. A periodic cell conducts perfectly by itself, so each one's conductivity, as a mean over directions, was summed with an added scattering rate η of 0.1 to 0.5 eV (a Lorentzian's half width), and fitted to 1/(ρ + aη) + cη. The result is the cells' mean ρ, and the extrapolation is our own. The atoms are at rest, so it leaves out phonons, as well as grain boundaries, surfaces, spin–orbit coupling and localisation beyond the cell.", "structures found by": "Three supercells of different shapes each had 102 Ta and 102 N sites. In each, 12 random N atoms were replaced by Cl. Each cell was shaken and relaxed on the learned potential PET-MAD, and PBEsol then relaxed its atoms and its cell. The disorder is frozen in, and wasn't annealed. We didn't calculate whether the crystal would hold so much, or would hold it in this form, so a real film may instead have other defects, clusters or a second phase.", "our tests": "We compared about 680 of our results with about 3 defects for each 100 sites, in PBEsol, with the dilute limit by another method and program, which they needn't match exactly. In hosts with ample carriers, about 530 defects with no spin gave a median of 0.99 times that limit, with four fifths between 0.78 and 1.22 times, and all between 0.3 and 2.5. Another 70 weak scatterers, whose limit is under 5 µΩ·cm, gave 0.8 to 2.3 times, and 34 that were run with spin 0.2 to 1.9. In semimetals and other hosts with few carriers, 46 gave 0.1 to 3.3 times. That leaves out the cases that we call unresolved and ten whose guests lay in another place, and no larger amount was compared. The functionals share these errors, so their spread is no bound on them.", "lab check": "This method narrowly passed its lab check on crystals. r²SCAN (or PBEsol, for three with moments) was off by a factor of 1.32 on average, where our limit for passing is 1.35, against the measured residual resistivities of 21 crystals with 2 to 26% of vacancies or solutes. It gave 0.6 to 1.3 times the measured value, but 3.5 times for one nitride whose perfect crystal is unstable. It put in the right order all ten pairs that differ only in amount, and whose measured values differ by over 20%. None had interstitials or exchanged atoms, and none was of NiAl, TiN, Ru, Mo, Rh or Ir.", "results": {"r²SCAN": {"the residual resistivity, in µΩ·cm": null, "what the fit gave, which isn't to be taken as the resistivity, µΩ·cm": 155, "the same for the perfect crystal, which should give zero, µΩ·cm": 268.8, "states at the Fermi level, per eV and atom": 0.25}, "PBEsol": {"the residual resistivity, in µΩ·cm": null, "what the fit gave, which isn't to be taken as the resistivity, µΩ·cm": 132, "the same for the perfect crystal, which should give zero, µΩ·cm": 179.2, "states at the Fermi level, per eV and atom": 0.27, "the perfect crystal's states there": 0.033}, "LDA": {"the residual resistivity, in µΩ·cm": null, "what the fit gave, which isn't to be taken as the resistivity, µΩ·cm": 132, "the same for the perfect crystal, which should give zero, µΩ·cm": 178.3, "states at the Fermi level, per eV and atom": 0.27, "the perfect crystal's states there": 0.033}}, "each element's rough share of the states at the Fermi level within the atoms' spheres, in r²SCAN, %": {"Ta": 93, "N": 6, "Cl": 1}, "the relaxed cells, in PBEsol": {"density, g/cm³": 14.7, "the perfect crystal's density, g/cm³": 15.2, "swelling over the perfect crystal with as many sites, % by volume (unsure by 0.5 points or more)": 5.1, "the largest principal strain of any cell against the perfect crystal, at equal volumes, % (unsure by up to 2 points)": 0.4, "rms move of the atoms from their sites, Å": 0.09, "shortest and typical distance from an atom of the first element to the nearest of the second, Å": {"Cl–Cl": [2.78, 2.97], "Cl–N": [2.86, 2.93], "Cl–Ta": [2.3, 2.34], "N–N": [2.82, 2.9], "N–Ta": [2.11, 2.19], "Ta–Ta": [2.59, 2.85]}}, "the first cell": {"vectors, Å": [[8.885, -0.004, -8.783], [5.92, 10.262, 5.857], [7.437, -7.732, 8.812]], "atoms, Å": [["N", 1.45, 0.9, 1.45], ["N", 7.47, -4.32, 7.42], ["N", 4.43, 0.89, -1.5], ["N", 4.43, 0.89, 1.4], ["N", 4.39, 0.93, 4.33], ["N", 10.42, -4.3, 4.44], ["N", 10.41, -4.29, 7.35], ["N", 2.94, 3.45, 1.44], ["N", 8.89, -1.71, 1.49], ["N", 8.94, -1.75, 4.45], ["N", 8.96, -1.75, 7.4], ["N", 7.4, 0.86, -4.4], ["N", 7.4, 0.85, -1.51], ["N", 7.4, 0.84, 1.39], ["N", 7.43, 0.81, 4.4], ["N", 7.46, 0.81, 7.42], ["N", 5.91, 3.42, 1.39], ["N", 4.41, 6.02, 4.36], ["N", 13.37, -4.33, 1.56], ["N", 13.37, -4.31, 4.43], ["N", 5.91, 3.44, -1.5], ["N", 11.87, -1.76, 1.57], ["N", 11.88, -1.75, 4.44], ["N", 11.89, -1.74, 7.35], ["N", 11.87, -1.72, 10.24], ["N", 10.31, 0.89, -4.45], ["N", 10.34, 0.86, -1.47], ["N", 10.34, 0.82, 1.51], ["N", 10.37, 0.77, 4.43], ["N", 10.39, 0.78, 7.39], ["N", 10.39, 0.81, 10.31], ["N", 8.88, 3.43, -1.51], ["N", 8.88, 3.32, 4.37], ["N", 8.89, 3.32, 7.36], ["N", 7.4, 6.01, 1.4], ["N", 7.34, 6.02, 4.35], ["N", 16.33, -4.31, 1.53], ["N", 8.87, 3.43, -4.39], ["N", 14.97, -1.74, -1.25], ["N", 14.87, -1.77, 1.58], ["N", 14.85, -1.75, 4.44], ["N", 14.83, -1.73, 7.31], ["N", 13.37, 0.79, 1.55], ["N", 13.39, 0.79, 4.43], ["N", 13.38, 0.8, 7.36], ["N", 13.34, 0.82, 10.26], ["N", 5.88, 8.57, 4.36], ["N", 11.81, 3.44, -4.43], ["N", 11.83, 3.45, -1.46], ["N", 11.84, 3.39, 1.46], ["N", 11.9, 3.38, 10.35], ["N", 10.37, 6.01, -1.51], ["N", 10.35, 6.01, 1.39], ["N", 10.36, 6.03, 4.27], ["N", 10.35, 5.87, 7.24], ["N", 2.84, -1.62, 1.4], ["N", 17.82, -1.75, 1.53], ["N", 17.8, -1.74, 4.42], ["N", 16.35, 0.81, 1.54], ["N", 16.34, 0.8, 4.43], ["N", 16.34, 0.81, 7.34], ["N", 8.89, 8.57, 1.41], ["N", 14.78, 3.41, -1.41], ["N", 14.84, 3.38, 1.51], ["N", 14.87, 3.34, 4.4], ["N", 14.89, 3.36, 7.36], ["N", 14.86, 3.39, 10.29], ["N", 8.93, -6.84, 7.34], ["N", 13.29, 5.99, -1.46], ["N", 13.3, 5.99, 1.44], ["N", 13.31, 5.99, 4.31], ["N", 7.49, -4.3, 4.47], ["N", 11.86, 8.57, 1.41], ["N", 5.93, -1.69, -1.54], ["N", 5.96, -1.64, 1.38], ["N", 19.28, 0.83, 4.42], ["N", 11.84, 8.56, -1.48], ["N", 17.78, 3.35, 1.56], ["N", 17.81, 3.37, 4.46], ["N", 17.82, 3.38, 7.36], ["N", 11.9, -6.86, 4.4], ["N", 16.25, 5.92, 1.53], ["N", 16.28, 5.93, 4.44], ["N", 10.41, -4.34, 1.52], ["N", 14.75, 8.59, -1.48], ["N", 8.84, -1.7, -4.41], ["N", 8.86, -1.72, -1.48], ["N", 20.77, 3.36, 4.46], ["N", 14.84, -6.87, 1.5], ["N", 13.39, -4.39, -1.26], ["Cl", 5.84, -1.75, 4.38], ["Cl", 5.93, 3.42, 4.36], ["Cl", 11.8, -1.72, -1.41], ["Cl", 8.89, 3.46, 1.39], ["Cl", 7.45, 5.94, 7.33], ["Cl", 13.37, 0.8, -1.36], ["Cl", 11.89, 3.38, 4.41], ["Cl", 11.88, 3.37, 7.32], ["Cl", 4.45, -4.21, 4.51], ["Cl", 8.89, 8.58, 4.33], ["Cl", 13.39, 5.97, 7.31], ["Cl", 11.94, -1.78, -4.35], ["Ta", 16.31, -7.71, 0.03], ["Ta", 6.02, -5.22, 6.02], ["Ta", 4.4, -2.61, 2.57], ["Ta", 10.41, -7.62, 5.8], ["Ta", 2.94, 0.12, 0.01], ["Ta", 2.91, 0.08, 2.85], ["Ta", 9.01, -5.2, 3.03], ["Ta", 8.94, -5.15, 5.91], ["Ta", 8.92, -5.14, 8.82], ["Ta", 7.41, -2.47, -0.09], ["Ta", 7.52, -2.54, 2.97], ["Ta", 7.53, -2.62, 5.98], ["Ta", 13.37, -7.72, 2.94], ["Ta", 5.92, 0.02, -2.97], ["Ta", 5.91, 0.02, -0.06], ["Ta", 5.92, 0.08, 2.83], ["Ta", 6.06, 0.02, 5.91], ["Ta", 4.44, 2.6, -0.04], ["Ta", 4.35, 2.56, 2.83], ["Ta", 10.39, -2.59, 11.73], ["Ta", 11.89, -5.18, 0.09], ["Ta", 11.9, -5.17, 2.98], ["Ta", 11.89, -5.14, 5.87], ["Ta", 10.18, -2.69, -2.93], ["Ta", 10.29, -2.66, 0.12], ["Ta", 10.41, -2.6, 2.99], ["Ta", 10.42, -2.6, 5.9], ["Ta", 10.41, -2.59, 8.82], ["Ta", 8.85, 0.02, -5.87], ["Ta", 8.86, 0.0, -2.95], ["Ta", 8.88, 0.0, -0.01], ["Ta", 8.89, -0.05, 2.95], ["Ta", 8.92, -0.08, 5.92], ["Ta", 8.93, -0.05, 8.85], ["Ta", 7.4, 2.57, -2.95], ["Ta", 7.33, 2.53, -0.11], ["Ta", 7.42, 2.43, 2.9], ["Ta", 7.44, 2.49, 5.95], ["Ta", 13.36, -2.6, 8.78], ["Ta", 5.91, 5.21, 2.82], ["Ta", 5.79, 5.2, 5.85], ["Ta", 14.86, -5.19, 0.1], ["Ta", 14.84, -5.16, 2.98], ["Ta", 13.6, -2.7, -2.54], ["Ta", 13.44, -2.65, 0.18], ["Ta", 13.37, -2.61, 3.01], ["Ta", 13.36, -2.6, 5.88], ["Ta", 11.73, 0.2, -3.02], ["Ta", 11.77, 0.0, 0.19], ["Ta", 11.88, -0.06, 3.0], ["Ta", 11.88, -0.05, 5.9], ["Ta", 11.88, -0.03, 8.82], ["Ta", 11.85, -0.02, 11.73], ["Ta", 10.33, 2.59, -5.87], ["Ta", 10.32, 2.6, -2.96], ["Ta", 10.44, 2.52, -0.08], ["Ta", 10.37, 2.42, 2.93], ["Ta", 10.21, 2.38, 5.89], ["Ta", 10.33, 2.46, 8.9], ["Ta", 16.32, -2.6, 5.86], ["Ta", 8.88, 5.24, -0.11], ["Ta", 8.86, 5.25, 2.94], ["Ta", 8.97, 5.02, 5.76], ["Ta", 8.97, 4.95, 8.81], ["Ta", 7.31, 7.68, 2.83], ["Ta", 7.27, 7.76, 5.83], ["Ta", 16.37, -2.62, 0.1], ["Ta", 16.33, -2.6, 2.98], ["Ta", 14.93, -0.09, 0.16], ["Ta", 14.86, -0.06, 3.0], ["Ta", 14.86, -0.06, 5.88], ["Ta", 14.85, -0.03, 8.78], ["Ta", 13.22, 2.61, -2.91], ["Ta", 13.34, 2.63, 0.09], ["Ta", 13.44, 2.46, 2.9], ["Ta", 13.55, 2.4, 5.89], ["Ta", 13.44, 2.48, 8.88], ["Ta", 13.37, 2.53, 11.76], ["Ta", 11.82, 5.15, -2.95], ["Ta", 11.82, 5.14, -0.03], ["Ta", 11.83, 5.18, 2.82], ["Ta", 11.77, 5.3, 5.74], ["Ta", 11.91, 5.11, 8.94], ["Ta", 10.37, 7.72, -0.05], ["Ta", 10.43, 7.69, 2.79], ["Ta", 10.44, 7.67, 5.85], ["Ta", 17.81, -0.04, 2.98], ["Ta", 17.81, -0.03, 5.87], ["Ta", 16.29, 2.51, 0.06], ["Ta", 16.34, 2.5, 2.98], ["Ta", 16.37, 2.5, 5.89], ["Ta", 16.35, 2.52, 8.79], ["Ta", 14.73, 5.09, 0.08], ["Ta", 14.79, 5.08, 2.95], ["Ta", 14.91, 5.02, 5.82], ["Ta", 13.29, 7.72, -2.95], ["Ta", 13.3, 7.7, -0.02], ["Ta", 13.31, 7.7, 2.89], ["Ta", 19.29, 2.53, 3.0], ["Ta", 19.29, 2.53, 5.9], ["Ta", 17.71, 5.05, 3.06], ["Ta", 16.18, 7.81, -0.03]]}, "notes_on_the_results": {"doubts": ["This method couldn't resolve the resistivity, so none is given. The perfect crystal should give zero, but on average over the functionals it gives over half as much as these cells, as the fit can take low transitions between a crystal's own bands for scattering."]}, "run_times": ["relaxations with the learned potential PET-MAD, and not DFT, 4 runs (204 atoms): 27 to 33 s each on 4 vCPUs (AMD EPYC).", "PBEsol relaxation, in VASP, 4 runs (204 atoms): 914 to 2,165 s each on 32 vCPUs (AMD EPYC, Intel Xeon).", "r²SCAN single point with optical matrix elements, in VASP, 6 runs (204 atoms): 1,121 to 2,612 s each on 32 vCPUs (AMD EPYC, Intel Xeon).", "PBEsol single point with optical matrix elements, in VASP, 6 runs (204 atoms): 663 to 1,326 s each on 32 vCPUs (AMD EPYC, Intel Xeon).", "LDA single point with optical matrix elements, in VASP, 6 runs (204 atoms): 591 to 1,687 s each on 32 vCPUs (AMD EPYC, Intel Xeon)."]}